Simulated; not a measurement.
{"formula": "Hf4ON", "space_group": "P2_1/c", "property": "relaxed structure and formation energy", "method": {"name": "r²SCAN", "program": "dft", "known_error": "On compounds other than oxides and halides in our tests, it missed measured formation enthalpies by 0.06 eV per atom and volumes by 1.6% on average. Its competing phases and elements may have used any of our builds. Put on one zero, their energies agreed within 0.13 meV per atom in nine of ten, but about one magnetic run in fifty ended in another state."}, "notes": ["A learned potential took the relaxation's first steps, and DFT finished it. No distortion of lower symmetry was looked for, except any that an order of spins or orbitals brings, so the crystal may be unstable against one.", "The values with spin–orbit coupling rest on a further run, with no atom moved. All the others leave it out.", "The hull is built from a list of measured and predicted phases of these elements, in the same method. Most of those were relaxed by a learned potential and then loosely by DFT, which in a few left the potential's cell as it was.", "In our tests the cohesive energies of 22 transition metals missed by 0.4 eV per atom on average, and a compound carries its elements' errors in proportion.", "The states at the Fermi level are averaged over about 0.1 eV.", "A label such as Hf1 counts that element's sites, in the structure's order.", "The formation energy is relative to hcp Hf, O₂ molecules and N₂ molecules.", "Our list of phases has no other structure of this formula, so none was compared."], "structure": {"cell": {"a": 6.386, "b": 5.096, "c": 6.472, "beta": 119.56}, "sites": [["Hf", "4e", 0.1719, 0.2466, 0.8366], ["Hf", "4e", 0.3356, 0.7478, 0.165], ["O", "2a", 0, 0, 0], ["N", "2b", 0.5, 0, 0]], "relaxed_in": "r²SCAN", "before_relaxation": {"source": "a calculated one from the Alexandria database", "space_group": "P2_1/c", "cell": {"a": 6.409, "b": 5.115, "c": 6.495, "beta": 119.57}, "sites": [["Hf", "4e", 0.1727, 0.2469, 0.838], ["Hf", "4e", 0.3354, 0.7478, 0.1647], ["O", "2a", 0, 0, 0], ["N", "2b", 0.5, 0, 0]]}}, "values": {"formation_energy_eV_per_atom": -1.616, "energy_above_hull_meV_per_atom": 41, "cohesive_energy_eV_per_atom": 7.13, "band_gap_eV": 0.0, "states_at_fermi_level_per_eV_per_atom": 0.43, "unenhanced_sommerfeld_coefficient_mJ_per_K2_per_mol_of_atoms": 1.02, "density_g_per_cm3": 13.49, "volume_Å3_per_atom": 15.27, "magnetic_order": "none", "formation_energy_with_spin_orbit_eV_per_atom": -1.615, "band_gap_with_spin_orbit_eV": 0.0, "states_at_fermi_level_with_spin_orbit_per_eV_per_atom": 0.44, "dimensions_of_bonding": 3, "is_polar": false, "nearest_neighbours_Å": {"Hf–N": 2.21, "Hf–O": 2.25}, "neighbours": {"Hf1": "1 N at 2.21 Å, 2 O at 2.25 and 2.29 Å and 12 Hf at 3.13 to 3.26 Å", "Hf2": "2 N at 2.24 and 2.27 Å, 1 O at 2.26 Å and 12 Hf at 3.13 to 3.26 Å", "O": "6 Hf (2 at 2.25, 2 at 2.26 and 2 at 2.29 Å) [OHf₆ octahedron]", "N": "6 Hf (2 at 2.21, 2 at 2.24 and 2 at 2.27 Å) [NHf₆ octahedron]"}, "lowest_mixture_of_other_formulas": [{"formula": "Hf3N", "space_group": "P6_322", "share_of_atoms": 0.667, "formation_energy_eV_per_atom": -1.051, "structure_is_from": "Alexandria"}, {"formula": "HfO2", "space_group": "P2_1/c", "share_of_atoms": 0.227, "formation_energy_eV_per_atom": -3.802, "structure_is_from": "the Materials Project"}, {"formula": "Hf6O", "space_group": "P-31c", "share_of_atoms": 0.106, "formation_energy_eV_per_atom": -0.865, "structure_is_by_analogy": true}], "energy_above_that_mixture_meV_per_atom": 41}, "notes_on_the_results": {"notes": ["Through its 2 O and 1 N, Hf1 shares an edge with 1 Hf, and corners with 13 Hf (Hf–N/O–Hf 88 to 180°). Through its 1 O and 2 N, Hf2 shares an edge with 1 Hf, and corners with 13 Hf (Hf–N/O–Hf 88 to 180°).", "No lower state came from starting with parallel spins."]}, "run_times": {"relaxation_and_ground_state": ["The learned potential PET-MAD, first guess at the structure, which DFT may not use (12 atoms): 17 s on 4 vCPUs (AMD EPYC).", "r²SCAN single point, 5 runs (12 atoms): from 22 s (192 k-points, light settings) to 56 s (504 k-points) on 4 vCPUs, summing to 3.1 min.", "r²SCAN relaxation (12 atoms, 216 k-points, 5 steps): 32 s on 4 vCPUs (Intel Xeon 6975P-C).", "r²SCAN single point with band energies (12 atoms, 240 k-points, bands at 334 k-points): 75 s on 4 vCPUs (Intel Xeon 6975P-C).", "r²SCAN single point with density of states (12 atoms, 126 k-points, 1,008-point k-mesh for the density of states): 37 s on 4 vCPUs (Intel Xeon 6975P-C).", "r²SCAN+SOC single point with density of states (12 atoms, 126 k-points, 1,008-point k-mesh for the density of states): 1.8 min on 16 vCPUs (AMD EPYC).", "Together these used 51 vCPU-minutes."]}}